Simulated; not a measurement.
{"formula": "C10H8N2O4S", "space_group": "P-1", "property": "Bader charges", "method": {"name": "r²SCAN+rVV10, with Bader's analysis of the density", "program": "our DFT code", "known_error": "In our tests on over 100 crystals, our DFT code's and VASP's mean charges of an element differed by 0.01 e in the median, and by about 0.3 e at most, in perchlorates, where our DFT code's match a calculation with all the electrons."}, "notes": ["Sites are numbered by element in the order of the structure's list, and are given only where an element's atoms differ by 0.05 e or more.", "A Bader charge is not an oxidation state: in a salt it's usually smaller, and in an alloy it also counts how the atoms share the space.", "Our own script averages the atoms' charges, and gives any maximum of the density on a bond between two like atoms of a non-metal or metalloid to those atoms.", "The remaining notes are on the crystal's structure and ground state.", "In a crystal of molecules, the gap in r²SCAN+rVV10 was typically 35 to 45% narrower than by G₀W₀ in our tests."], "structure": {"cell": {"a": 5.999, "b": 6.955, "c": 13.151, "alpha": 78.37, "beta": 81.15, "gamma": 69.71}, "sites": [["C", "2i", 0.0217, 0.0308, 0.2696], ["C", "2i", 0.0474, 0.215, 0.5842], ["C", "2i", 0.115, 0.0904, 0.6776], ["C", "2i", 0.2229, 0.0252, 0.3117], ["C", "2i", 0.2331, 0.6512, 0.0995], ["C", "2i", 0.2472, 0.545, 0.2023], ["C", "2i", 0.2819, 0.899, 0.4056], ["C", "2i", 0.4369, 0.7025, 0.0638], ["C", "2i", 0.4608, 0.5808, 0.6531], ["C", "2i", 0.4575, 0.5215, 0.2417], ["H", "2i", 0.0269, 0.8725, 0.8044], ["H", "2i", 0.0864, 0.6892, 0.0523], ["H", "2i", 0.1456, 0.3122, 0.5381], ["H", "2i", 0.1095, 0.489, 0.2483], ["H", "2i", 0.1999, 0.6855, 0.5282], ["H", "2i", 0.2698, 0.0914, 0.7098], ["H", "2i", 0.3323, 0.118, 0.2727], ["H", "2i", 0.433, 0.8845, 0.4457], ["O", "2i", 0.2723, 0.555, 0.6339], ["O", "2i", 0.3118, 0.1732, 0.0568], ["O", "2i", 0.3407, 0.8574, 0.8993], ["O", "2i", 0.4203, 0.3185, 0.405], ["N", "2i", 0.1474, 0.7833, 0.4546], ["N", "2i", 0.4905, 0.802, 0.9627], ["S", "2i", 0.3587, 0.3723, 0.8462]], "relaxed_in": "r²SCAN+rVV10", "starting_structure": "a measured one from the Crystallography Open Database"}, "values": {"mean_charges_e": {"C": 0.27, "H": 0.19, "O": -0.88, "N": -0.55, "S": 0.41}, "charges_of_unlike_sites_e": {"C1": -0.01, "C2": 0.49, "C3": 0.02, "C4": 0.03, "C5": 0.03, "C6": 0.02, "C7": 0.48, "C8": 0.12, "C9": 1.8, "C10": -0.24, "H1": 0.12, "H2": 0.13, "H3": 0.17, "H4": 0.13, "H5": 0.57, "H6": 0.1, "H7": 0.11, "H8": 0.16, "O1": -1.26, "O2": -0.51, "O3": -0.5, "O4": -1.26, "N1": -1.39, "N2": 0.29}, "mean_basin_volumes_Å3": {"C": 9.7, "H": 5.2, "O": 16.9, "N": 9.7, "S": 23.8}}, "ground_state": {"method": "r²SCAN+rVV10", "program": "our DFT code", "energy_above_hull_meV_per_atom": 364, "magnetic_order": "none"}, "notes_on_the_results": {"notes": ["The remaining notes are on the crystal's structure and ground state.", "Its volume ends 8% smaller than in the measured structure from which it began. The calculation leaves out thermal and zero-point expansion."]}, "run_times": {"this_property": ["Our DFT code, r²SCAN+rVV10 single point with Bader charges (50 atoms, 96 k-points): 61 s on 16 vCPUs (Intel Xeon)."]}}